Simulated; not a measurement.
{"formula": "LiTi2I6", "space_group": "P-1", "property": "refractive index and optical absorption", "method": {"name": "r²SCAN+U+rVV10 by independent particles, moved to HSE06's gap, without excitons, local fields, phonons or spin–orbit coupling", "program": "dft", "known_error": "We have no test on magnets, and in our tests on 54 other crystals with direct gaps over 1.2 eV, it missed the refractive index measured below the gap by 3% on average."}, "notes": ["In a magnet one shift for all transitions is crude, and those within an ion's own shell, which colour many such crystals, are missing. Local fields would lower the index and the absorption most for light polarised perpendicular to its layers. In our tests on four layered semiconductors, that index less the one within the layers was 0.2 to 0.6 too high, so a large birefringence may be half the real one, and a small one many times too small or of the wrong sign. If p, d or f levels of I form a band edge, spin–orbit coupling mixes them, which can brighten a weak or forbidden transition, though not one that parity forbids, and can shrink the spread between polarisations.", "HSE06 can hold up moments and open a false gap in a compound that is really a metal, as many with one d electron or a mixed valence are.", "The onsets share the error of HSE06's gap. In our tests on 44 magnetic insulators of 3d metals, HSE06 missed the measured gap, mostly an edge of absorption, by 0.7 eV on average, and was usually too wide.", "The remaining notes are on the crystal's structure and ground state.", "In our tests on five chlorides and bromides, the gap in r²SCAN with a U was up to 1.5 eV too narrow.", "r²SCAN+U+rVV10 can choose the wrong magnetic order, or give one to a crystal that really has none.", "With a U, an order of the d orbitals can distort a crystal far more than it really does."], "caution": "Some of these results are doubtful; see the notes after them.", "structure": {"cell": {"a": 7.275, "b": 8.338, "c": 10.876, "alpha": 100.87, "beta": 96.59, "gamma": 106.92}, "sites": [["Li", "2i", 0.0018, 0.2691, 0.0009], ["Ti", "2i", 0.0007, 0.0849, 0.3226], ["Ti", "2i", 0.0021, 0.5815, 0.3268], ["I", "2i", 0.2319, 0.1974, 0.58], ["I", "2i", 0.2364, 0.7114, 0.5859], ["I", "2i", 0.2413, 0.0398, 0.905], ["I", "2i", 0.2444, 0.8847, 0.256], ["I", "2i", 0.2471, 0.5424, 0.9156], ["I", "2i", 0.2531, 0.3716, 0.2608]], "relaxed_in": "r²SCAN+U+rVV10 (U = 1.4 eV on Ti)", "starting_structure": "a calculated one from the Alexandria database"}, "values": {"refractive_index_at_long_wavelengths": 2.25, "electronic_permittivity": 5.06, "refractive_index_at_589_nm": 2.36, "refractive_index_at_589_nm_by_polarisation": {"at 20° from a": 2.25, "at 16° from b": 2.37, "at 31° from c": 2.46}, "birefringence_at_long_wavelengths": 0.165, "birefringence_at_589_nm": 0.211, "abbe_number": null, "onset_of_direct_absorption_at_1_per_μm_eV": 1.33, "onset_above_band_gap_eV": 0.13, "onset_of_direct_absorption_at_10_per_μm_eV": 3.02, "direct_absorption_at_589_nm_per_μm": 3.9, "efficiency_of_an_ideal_solar_cell_0.5_μm_thick_by_direct_absorption_percent": 21.8}, "ground_state": {"method": "r²SCAN+U+rVV10", "program": "dft", "energy_above_hull_meV_per_atom": 15, "magnetic_order": "antiferromagnetic", "kind_of_order_is_decided_in_this_method": false}, "notes_on_the_results": {"notes": ["Every transition is moved up by 0.50 eV, which makes the least direct gap 1.23 eV, as in HSE06. The band gap in HSE06 is 1.20 eV, and without phonons nothing is absorbed between the two.", "The transition across r²SCAN+U+rVV10's least direct gap is forbidden or nearly so: its Kane energy 2|p|²/m is under 0.01 eV. No transition at that point up to 3.0 eV higher has a mean Kane energy of 1 eV.", "Some polarisation reaches 1 per μm at 1.30 eV, but from 1.64 to 1.89 eV none does, and only at 2.41 eV do they all. The first polarisation lies at 38° from b and the last at 12° from a, 76° apart. In between, the strongest absorption falls back to 0.00 per μm, at 1.73 eV.", "Up to 8 eV, the mean ε₂, smoothed by 0.1 eV, has peaks of 0.95 at 1.4 eV and 3.9 at 5.8 eV.", "Light of 589 nm lies above the direct gap, so the index there is the real part of a complex one, which we haven't tested and which can change fast with the wavelength. The mean index rises by 0.0889 from 656 to 486 nm, for an Abbe number of 15.2, which doesn't count, since the crystal absorbs at or near those wavelengths.", "Sunlight (AM1.5G) offers 39.9 mA/cm² above the band gap of 1.20 eV, of which a film 500 nm thick on a mirror, with no reflection at its front, absorbs 26.4. With only the radiative loss of a perfect absorber with that gap, a film's efficiency would be 21.8%.", "A weaker band lies below the main absorption, and the onset at 1 per μm may be either's.", "The remaining notes are on the crystal's structure and ground state.", "The crystal's relaxation began in space group C2/m with 9 atoms in the primitive cell, and didn't keep that symmetry.", "Against the structure on which the magnetic orders were first compared, the lowest one's relaxation shifts atoms by up to 0.15 Å."]}, "run_times": {"this_property": ["HSE06 single point with band energies (36 atoms, 4 k-points, bands at 7 k-points, spin-polarised): 2.2 min on 32 vCPUs (AMD EPYC).", "r²SCAN+U+rVV10 single point with independent-particle optics (36 atoms, 96 k-points, 506 bands, k·p interpolation between the k-points, spin-polarised): 27 min on 16 vCPUs (Intel Xeon).", "r²SCAN+U+rVV10 single point with independent-particle optics (36 atoms, 96 k-points, 1 k-point for the optics, 99 empty bands, spin-polarised): 10 min on 32 vCPUs (Intel Xeon).", "Together these used 14 vCPU-hours."]}}